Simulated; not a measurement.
{"material": "amorphous SiO₂/largely crystalline HfO₂ with an oxide layer of 75% Pa and 25% In", "family": "dipole layers between amorphous silica and largely crystalline hafnia", "design": {"dopant": "In", "codopant": "Pa", "share": 75}, "added_cations_1e14_per_cm2": {"In": 1.81, "Pa": 5.44}, "method": "Learned potentials made this structure. NEP89 quenched the two films, and PET-MAD relaxed them, and then, with every mass set to 25 u, melted the middle of the stack at 5000 K, held it at 3200 K for 4.5 ps, cooled it to 1400 K in 9 ps and then to 100 K, and relaxed it. r²SCAN at 500 eV (PAW, Γ point, dipole correction) then relaxed it for up to 12 steps, towards 0.12 eV/Å. Atoms tagged 0 stayed where the potentials put them, and those tagged 2 moved as one body. The undoped stacks' and crystalline oxides' values were calculated beforehand in the DFT code, with the same PAW files. A threshold shift is the vacuum step of a blank, which is the same stack with a layer of HfO₂, less this stack's.", "check_against_measurements": "This method missed its check: for six elements, differences between mean shifts were 0.32 V off, where 0.25 was allowed and predicting no change gives 0.44. That supports a large change's direction, and not its size. The other quantities are unchecked. No measured shift was compared for In. No measured shift was compared for Pa.", "limits": "There is no silicon channel, gate metal or fixed charge, and the layer was put at the interface by hand. The potentials have no explicit long-range electrostatics. PET-MAD's energies favour large dipoles more than r²SCAN's do, so it probably exaggerates differences between layers. The slab's free faces can set its gap. The melt's height is fixed by an assumed volume for each oxide, which the added thickness mostly repeats.", "note": "This is one small glass. Its step scatters from glass to glass by 0.6 to 1.2 V, depending on the layer, so only the mean of many is a prediction. A state's shares are as the DFT code divides it among the atoms, and another division would give other shares.", "zero_of_the_shifts": "The blank only adds HfO₂ to HfO₂, which should shift nothing, yet its vacuum step lies 0.26 ± 0.05 V from that of the stack with no layer, for an unknown cause. So the zero of these shifts is unsure by about that much, and those from the blank were mostly more negative than the measured ones. This layer's mean shift is negative from the blank and positive from the stack with no layer, so the calculation doesn't show which way it moves a threshold.", "threshold_shift_of_all_cells_V": {"mean": -0.176, "standard_error": 0.06, "cells": 127, "mean_from_the_stack_with_no_layer": 0.085}, "r2SCAN": {"vacuum_step_hafnia_less_silica_eV": -0.672, "slab_gap_eV": 2.694, "highest_filled_state_shares": {"O": 0.95, "Si": 0.0, "Hf": 0.05, "Pa": 0.0, "In": 0.0}, "lowest_empty_state_shares": {"O": 0.11, "Si": 0.0, "Hf": 0.01, "Pa": 0.88, "In": 0.01}, "threshold_shift_V": -0.499, "largest_force_left_eV_per_angstrom": 0.095, "dopants": {"In": {"effective_coordination_number": 4.04, "oxygen_bond_angstrom": 2.066, "share_of_its_oxygens_on_Si": 0.33, "share_of_its_oxygens_on_Hf": 0.44}, "Pa": {"effective_coordination_number": 5.52, "oxygen_bond_angstrom": 2.177, "share_of_its_oxygens_on_Si": 0.19, "share_of_its_oxygens_on_Hf": 0.62}}, "Si_O_Si_bridges": 44, "oxygens_on_one_Si": 8, "O_O_bonds": 0}, "structure_from_the_learned_potentials": {"cell_angstrom": [10.5, 10.5, 30.0], "elements": "O O O O O Si Si O O O O O O O Si O O Si O O O Si Si Si Si O O Si O O O Si O Si O O O O O O O Si O O O Si O Si O O Si Si O O Si O Si O O Si Si O O O Si O Si O O Si O Si Hf Hf Hf Hf Hf O O O O Hf O O Hf O Hf Hf Hf O O O O Hf O Hf O O O O O O O O O O O O O O O Hf Hf O Hf O Hf O O O Hf O Hf O O O O Hf O Hf O Hf Hf Hf O O O O O O O O O Hf O Pa Pa O Pa O O Pa O O O O O O O O O In O O O Pa Pa O O In", "tags": "11101111001111100001111010001011000001101101100001000001001011000110000121212121212221212211122211122221221121121221221211112211111121221221221111111111111111111111111111", "positions_angstrom": [[0.758, 9.095, 12.425], [2.379, 7.902, 10.709], [1.85, 4.522, 10.377], [6.349, 4.383, 5.953], [7.066, 8.874, 9.633], [4.512, 7.339, 13.343], [1.622, 7.718, 12.123], [5.175, 7.006, 11.87], [3.03, 7.819, 6.305], [0.044, 4.913, 8.683], [10.355, 0.147, 10.299], [7.92, 9.868, 17.116], [7.774, 7.2, 11.578], [6.832, 4.837, 11.337], [3.174, 1.346, 11.15], [4.617, 9.996, 6.474], [5.6, 1.878, 5.959], [1.66, 4.864, 8.74], [2.139, 3.711, 7.707], [2.84, 7.335, 13.198], [8.162, 7.737, 14.625], [7.523, 3.415, 10.94], [2.49, 9.088, 9.616], [7.954, 4.515, 6.217], [6.422, 6.347, 11.085], [3.749, 8.804, 8.654], [10.024, 2.492, 7.639], [2.183, 3.877, 6.086], [6.382, 2.591, 10.218], [4.959, 3.397, 8.033], [10.321, 0.972, 12.807], [8.994, 3.538, 13.366], [3.728, 3.622, 5.657], [8.817, 10.15, 6.353], [9.662, 0.844, 5.622], [1.021, 2.878, 5.491], [1.15, 9.013, 8.652], [2.268, 4.578, 13.164], [6.282, 6.486, 9.478], [2.187, 6.271, 8.145], [0.508, 6.561, 12.12], [1.51, 3.9, 11.907], [5.723, 0.973, 8.432], [9.543, 8.263, 9.919], [2.608, 10.484, 10.433], [6.803, 7.678, 8.504], [1.872, 5.429, 5.678], [10.202, 9.527, 9.136], [5.679, 7.827, 7.335], [4.759, 8.793, 14.04], [5.149, 3.364, 6.405], [10.038, 2.383, 6.011], [9.385, 9.998, 7.854], [8.171, 4.303, 7.833], [5.798, 0.552, 6.85], [3.814, 2.19, 9.93], [9.48, 3.697, 8.581], [8.848, 3.365, 5.471], [7.936, 2.827, 12.365], [4.233, 8.568, 7.14], [8.201, 8.561, 10.772], [8.892, 3.367, 10.047], [7.244, 10.468, 6.47], [8.555, 5.945, 5.701], [9.135, 7.288, 6.42], [8.461, 4.989, 13.908], [5.211, 2.299, 9.18], [8.223, 7.359, 7.779], [0.26, 7.228, 6.598], [1.817, 6.752, 6.633], [8.934, 8.699, 5.618], [10.187, 10.217, 11.878], [0.974, 1.366, 24.093], [5.051, 4.687, 20.381], [3.569, 3.116, 23.008], [0.041, 8.325, 20.437], [8.817, 6.616, 22.985], [3.787, 3.156, 20.95], [2.452, 4.865, 22.712], [9.346, 8.341, 18.757], [7.697, 4.867, 22.7], [0.28, 3.605, 17.611], [4.939, 3.12, 24.481], [7.382, 10.11, 24.518], [6.234, 1.364, 24.104], [1.455, 7.152, 19.855], [3.57, 6.618, 23.005], [7.907, 3.138, 18.966], [8.815, 10.116, 22.984], [2.126, 3.114, 24.529], [4.153, 6.6, 20.696], [9.326, 4.655, 18.719], [9.011, 2.74, 17.148], [6.234, 4.866, 24.101], [10.184, 3.116, 24.46], [0.978, 4.863, 24.095], [6.766, 7.931, 19.577], [8.641, 9.604, 11.921], [1.321, 5.373, 17.596], [4.979, 1.372, 22.523], [4.979, 8.366, 22.521], [7.383, 6.616, 24.516], [2.124, 6.616, 24.522], [3.707, 10.104, 20.891], [7.698, 8.365, 22.697], [10.226, 1.369, 22.503], [6.008, 10.368, 19.869], [8.849, 2.918, 20.804], [10.227, 8.37, 22.505], [5.998, 2.815, 19.766], [6.405, 4.598, 16.573], [6.235, 8.363, 24.1], [6.884, 6.248, 15.554], [7.382, 3.117, 24.518], [0.978, 8.367, 24.092], [0.987, 9.252, 17.17], [3.567, 10.119, 23.004], [4.938, 10.119, 24.476], [5.165, 6.276, 14.368], [2.123, 10.116, 24.525], [8.054, 1.204, 16.066], [9.127, 6.817, 20.827], [4.686, 1.384, 20.381], [3.772, 8.411, 18.622], [10.185, 6.617, 24.459], [4.938, 6.618, 24.481], [0.768, 2.338, 19.132], [4.928, 8.504, 20.295], [2.959, 7.022, 16.509], [2.745, 6.48, 18.531], [0.606, 3.902, 15.52], [8.287, 6.412, 19.062], [8.815, 3.117, 22.985], [10.097, 1.326, 20.379], [2.451, 1.368, 22.71], [10.226, 4.864, 22.507], [8.581, 1.133, 19.043], [2.453, 8.37, 22.711], [4.977, 4.871, 22.522], [6.57, 2.002, 17.34], [10.182, 10.122, 24.458], [7.698, 1.365, 22.706], [8.999, 9.975, 20.876], [7.786, 9.754, 19.166], [1.337, 1.707, 16.701], [9.511, 8.474, 16.266], [4.659, 0.532, 14.314], [8.567, 6.64, 16.97], [1.939, 5.545, 15.205], [4.315, 0.971, 12.215], [2.413, 0.629, 14.239], [4.875, 3.243, 17.018], [3.834, 10.414, 16.434], [0.902, 10.19, 19.879], [6.696, 0.573, 14.762], [0.321, 7.073, 15.024], [3.31, 4.247, 16.065], [4.781, 2.438, 15.082], [2.021, 2.32, 11.793], [6.878, 5.081, 19.569], [6.127, 7.533, 16.728], [4.423, 8.474, 16.469], [9.064, 2.461, 14.586], [9.759, 0.038, 15.444], [3.651, 1.565, 18.634], [0.728, 1.631, 14.608], [2.159, 0.163, 18.038], [4.03, 4.881, 18.663], [10.443, 3.739, 12.554], [9.422, 6.723, 13.341]]}, "structure_after_r2SCAN": {"cell_angstrom": [10.5, 10.5, 30.0], "elements": "O O O O O Si Si O O O O O O O Si O O Si O O O Si Si Si Si O O Si O O O Si O Si O O O O O O O Si O O O Si O Si O O Si Si O O Si O Si O O Si Si O O O Si O Si O O Si O Si Hf Hf Hf Hf Hf O O O O Hf O O Hf O Hf Hf Hf O O O O Hf O Hf O O O O O O O O O O O O O O O Hf Hf O Hf O Hf O O O Hf O Hf O O O O Hf O Hf O Hf Hf Hf O O O O O O O O O Hf O Pa Pa O Pa O O Pa O O O O O O O O O In O O O Pa Pa O O In", "tags": "11101111001111100001111010001011000001101101100001000001001011000110000121212121212221212211122211122221221121121221221211112211111121221221221111111111111111111111111111", "positions_angstrom": [[0.766, 8.944, 12.371], [2.449, 7.848, 10.671], [1.896, 4.474, 10.338], [6.349, 4.383, 5.953], [7.052, 8.854, 9.65], [4.618, 7.214, 13.24], [1.705, 7.608, 12.073], [5.19, 6.913, 11.74], [3.03, 7.819, 6.305], [0.044, 4.913, 8.683], [10.355, 0.124, 10.306], [8.157, 9.689, 16.957], [7.804, 7.147, 11.542], [6.908, 4.785, 11.324], [3.197, 1.29, 11.096], [4.617, 9.996, 6.474], [5.6, 1.878, 5.959], [1.66, 4.864, 8.74], [2.139, 3.711, 7.707], [2.935, 7.232, 13.146], [8.378, 7.649, 14.522], [7.545, 3.348, 10.93], [2.488, 9.058, 9.604], [7.954, 4.515, 6.217], [6.482, 6.277, 11.018], [3.749, 8.804, 8.654], [10.024, 2.492, 7.639], [2.183, 3.877, 6.086], [6.351, 2.567, 10.243], [4.959, 3.397, 8.033], [10.454, 0.87, 12.784], [9.096, 3.422, 13.308], [3.728, 3.622, 5.657], [8.817, 10.15, 6.353], [9.662, 0.844, 5.622], [1.021, 2.878, 5.491], [1.15, 9.013, 8.652], [2.387, 4.482, 13.087], [6.336, 6.423, 9.419], [2.187, 6.271, 8.145], [0.636, 6.41, 12.017], [1.577, 3.838, 11.853], [5.723, 0.973, 8.432], [9.543, 8.248, 9.899], [2.579, 10.436, 10.436], [6.803, 7.678, 8.504], [1.872, 5.429, 5.678], [10.202, 9.527, 9.136], [5.679, 7.827, 7.335], [4.923, 8.669, 13.903], [5.149, 3.364, 6.405], [10.038, 2.383, 6.011], [9.385, 9.998, 7.854], [8.171, 4.303, 7.833], [5.798, 0.552, 6.85], [3.776, 2.149, 9.861], [9.48, 3.697, 8.581], [8.848, 3.365, 5.471], [7.996, 2.734, 12.334], [4.233, 8.568, 7.14], [8.208, 8.527, 10.769], [8.899, 3.305, 10.026], [7.244, 10.468, 6.47], [8.555, 5.945, 5.701], [9.135, 7.288, 6.42], [8.564, 4.876, 13.858], [5.201, 2.292, 9.174], [8.223, 7.359, 7.779], [0.26, 7.228, 6.598], [1.817, 6.752, 6.633], [8.934, 8.699, 5.618], [10.223, 10.125, 11.866], [1.283, 1.179, 23.896], [5.356, 4.496, 20.21], [3.878, 2.929, 22.811], [0.316, 8.148, 20.25], [9.126, 6.429, 22.787], [4.08, 2.975, 20.755], [2.762, 4.678, 22.515], [9.638, 8.174, 18.528], [8.007, 4.68, 22.503], [0.576, 3.408, 17.5], [5.249, 2.933, 24.284], [7.691, 9.923, 24.321], [6.543, 1.177, 23.907], [1.75, 7.013, 19.65], [3.879, 6.431, 22.808], [8.2, 2.959, 18.797], [9.124, 9.929, 22.786], [2.435, 2.927, 24.332], [4.427, 6.416, 20.453], [9.608, 4.487, 18.521], [9.354, 2.496, 17.034], [6.543, 4.679, 23.904], [10.493, 2.929, 24.262], [1.288, 4.676, 23.897], [7.055, 7.753, 19.416], [8.664, 9.558, 11.924], [1.652, 5.171, 17.466], [5.288, 1.185, 22.325], [5.288, 8.179, 22.324], [7.692, 6.429, 24.318], [2.434, 6.429, 24.324], [3.99, 9.939, 20.682], [8.008, 8.178, 22.5], [10.535, 1.182, 22.306], [6.3, 10.187, 19.702], [9.142, 2.74, 20.613], [10.536, 8.183, 22.308], [6.281, 2.646, 19.575], [6.59, 4.445, 16.384], [6.545, 8.176, 23.902], [7.103, 6.106, 15.412], [7.691, 2.93, 24.32], [1.287, 8.18, 23.895], [1.279, 9.114, 17.001], [3.876, 9.932, 22.807], [5.247, 9.932, 24.279], [5.324, 6.162, 14.232], [2.433, 9.93, 24.328], [8.263, 1.029, 15.926], [9.433, 6.638, 20.613], [4.987, 1.211, 20.2], [4.049, 8.273, 18.447], [10.494, 6.43, 24.262], [5.247, 6.431, 24.284], [1.079, 2.15, 19.011], [5.225, 8.338, 20.115], [3.212, 6.864, 16.388], [3.078, 6.31, 18.405], [0.856, 3.714, 15.404], [8.548, 6.23, 18.875], [9.124, 2.93, 22.788], [10.377, 1.137, 20.206], [2.76, 1.181, 22.512], [10.536, 4.677, 22.31], [8.848, 0.945, 18.891], [2.762, 8.183, 22.514], [5.286, 4.684, 22.324], [6.861, 1.892, 17.175], [10.491, 9.935, 24.261], [8.007, 1.178, 22.509], [9.292, 9.771, 20.686], [8.061, 9.575, 19.004], [1.644, 1.534, 16.587], [9.776, 8.331, 16.174], [4.844, 0.401, 14.142], [8.774, 6.483, 16.796], [2.168, 5.398, 15.133], [4.401, 0.903, 12.085], [2.6, 0.523, 14.087], [5.101, 3.082, 16.894], [4.074, 10.242, 16.241], [1.187, 10.007, 19.69], [6.885, 0.442, 14.616], [0.516, 6.878, 14.948], [3.594, 4.151, 15.9], [4.916, 2.252, 14.98], [2.06, 2.254, 11.763], [7.168, 4.897, 19.385], [6.348, 7.358, 16.619], [4.671, 8.31, 16.288], [9.232, 2.348, 14.504], [10.012, -0.088, 15.348], [3.975, 1.385, 18.433], [0.925, 1.509, 14.547], [2.457, -0.019, 17.91], [4.348, 4.673, 18.475], [10.51, 3.682, 12.469], [9.58, 6.582, 13.258]]}, "run_times": ["melt and quench of 2 cells with the learned potential PET-MAD, 64 runs (170 atoms): 4,447 to 6,312 s each on 4 vCPUs (AMD EPYC).", "r²SCAN relaxation, 128 runs (170 atoms): 335 to 3,341 s each on 16 vCPUs (AMD EPYC, Intel Xeon).", "HSE06 single point, 4 runs (170 atoms): 583 to 734 s each on 16 vCPUs (AMD EPYC)."]}